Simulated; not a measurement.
{"formula": "Ba2Ge", "space_group": "Pnma", "property": "point defect", "of": {"defect": "La on Ba's site", "site": ["Ba", "4c", 0.1466, 0.25, 0.5846]}, "method": {"name": "r²SCAN supercell at one k-point, searched from several starting structures in PBEsol, corrected for its size, and set against HSE06's band edges", "program": "VASP 6.6.1, with our DFT code for the band edges and the permittivity, and pydefect 0.10.1 for the correction", "known_error": "Twenty donors' levels were 0.15 eV from measured ones on average, but the seven deeper than 0.1 eV were 0.4 off and the worst 1.4; formation energies were 0.5 eV off for Schottky and Frenkel pairs, nearly all in halides, and a like calculation of neutral oxygen vacancies was 0.8 eV off."}, "notes": ["Only the nearest neighbours are listed, so longer bonds may be left out."], "caution": "Some of these results are doubtful; see the notes after them.", "values": {"host_band_gap_eV": 0.31, "stable_charges": [1, 0], "further_charges_may_be_stable": true, "transition_levels": [{"charges": "+1/0", "above_valence_band_eV": 0.31, "below_conduction_band_eV": 0.0, "kind": "shallow donor"}], "formation_energy_with_fermi_level_at_valence_band_top_eV": {"+1": -0.35, "0": -0.05}, "formation_energy_with_fermi_level_in_mid_gap_eV": -0.2, "growth_for_these_energies": {"favours_the_defect": "most", "chemical_potentials_from_elements_at_0_K_eV": {"La": -0.26, "Ba": 0.0}, "in_equilibrium_with": ["elemental Ba", "solid La₄Ge₃ (structure by analogy)"]}}, "structure": {"cell": {"a": 8.485, "b": 5.443, "c": 10.143}, "sites": [["Ba", "4c", 0.0173, 0.25, 0.1716], ["Ba", "4c", 0.1466, 0.25, 0.5846], ["Ge", "4c", 0.2491, 0.25, 0.9017]], "relaxed_in": "r²SCAN", "starting_structure": "a measured one from the Crystallography Open Database"}, "ground_state": {"method": "r²SCAN", "program": "our DFT code", "energy_above_hull_meV_per_atom": 0, "magnetic_order": "none"}, "notes_on_the_results": {"notes": ["Charges from +1 to −1 were calculated, in a supercell of 48 atoms whose images lie 13.2 Å apart. There, at one mean-value k-point, away from Γ, VASP relaxed eleven defect structures with PBEsol, and then, with r²SCAN, the best at each charge that the defect held. A relaxation stops, often at its first step in the second functional, once it is predicted to gain under 4 meV more in the first or 8 meV in the second, and that gain is counted. One that runs out of steps may have up to 50 meV left. The size correction (after Kumagai and Oba) uses a static permittivity of 25 to 38 by axis, from our DFT code's perturbation theory with r²SCAN. That functional gives this crystal a direct gap of only 0.19 eV, so the permittivity is a rough one, from a coarse k-mesh that avoids the points of high symmetry. Of two sites it is on the one that is lowest at a charge of +1, by 0.49 eV in PBEsol. Its other charges were started only there, and on another site its levels may differ.", "Aligned by the mean electrostatic potential, HSE06's valence-band top lies 0.15 eV below r²SCAN's, and its conduction-band bottom 0.01 eV above r²SCAN's, whose gap is 0.15 eV with the supercell's settings. Unless it is said below, a deep level stays put while those edges move, so its depth changes by that edge's shift.", "The level (+1/0) is shallow: no deeper state of its electron was found by a search that began in PBEsol, and a hydrogen-like model with a calculated band mass of 0.28 free-electron masses binds it by under 0.01 eV.", "At a charge of +1, it has 4 Ge at 3.11 to 3.16 Å and 4 Ba at 3.88 to 4.05 Å, where Ba had 4 Ge at 3.33 to 3.41 Å and 4 Ba at 3.93 to 4.04 Å.", "Where La has a partly filled d or f shell, its levels are less sure, since r²SCAN misplaces such a shell. At a charge of −1 the extra electrons spread widely from each of the search's usual starting structures that settled in PBEsol, whose conduction band lies too low. So four distorted starting structures were relaxed again at a k-point where that band lies 0.28 eV higher. None gave a settled structure with those electrons localised in the gap. A DX centre isn't ruled out.", "When neutral it costs about nothing, so it mixes freely with the host.", "The remaining notes are on the crystal's structure and ground state.", "In r²SCAN, a gap as narrow as this crystal's is often half the real one, or less."]}, "run_times": {"this_property": ["Our DFT code, r²SCAN single point, 2 runs (12 atoms): 12 s (24 k-points) and 19 s (90 k-points) on 4 vCPUs (AMD EPYC).", "Our DFT code, HSE06 single point with band energies, 2 runs (12 atoms, 32 k-points): 1.9 min (bands at 2 k-points) and 2.0 min (bands at 4 k-points) on 32 vCPUs (AMD EPYC).", "Our DFT code, r²SCAN single point with band energies (12 atoms, 54 k-points, bands at 4 k-points): 17 s on 4 vCPUs (AMD EPYC).", "Our DFT code, r²SCAN DFPT permittivity and Born charges with their ground state (12 atoms, 24 k-points): 3.1 min on 16 vCPUs (AMD EPYC).", "Our DFT code, r²SCAN DFPT Γ-point phonons with their ground state (12 atoms, 24 k-points): 9.8 min on 16 vCPUs (AMD EPYC).", "pydefect, finite-size charge corrections, 10 runs: 2 to 3 s each on 4 vCPUs (AMD EPYC), summing to 23 s.", "Its runs, timed or not, include those on the perfect crystal, and any on an element, but not those behind its hull of competing phases."]}}